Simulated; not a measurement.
{"formula": "WSi2", "space_group": "P6_222", "property": "point defect", "of": {"defect": "interstitial H"}, "method": {"name": "r²SCAN supercell at one k-point, searched from several starting structures in PBEsol, corrected for its size, and set against HSE06's band edges", "program": "VASP 6.6.1, with our DFT code for the band edges and the permittivity, and pydefect 0.10.1 for the correction", "known_error": "Hydrogen's levels were 0.07 eV from measured ones on average in eight semiconductors; formation energies were 0.5 eV off for Schottky and Frenkel pairs, nearly all in halides, and a like calculation of neutral oxygen vacancies was 0.8 eV off."}, "notes": ["Charges from +1 to −1 were calculated, in a supercell of 72 atoms whose images lie 10.3 Å apart. There, at one mean-value k-point, away from Γ, VASP relaxed twelve defect structures with PBEsol, and then, with r²SCAN, the best at each charge that the defect held. A relaxation stops, often at its first step in the second functional, once it is predicted to gain under 4 meV more in the first or 8 meV in the second, and that gain is counted. One that runs out of steps may have up to 50 meV left. The size correction (after Kumagai and Oba) uses a static permittivity of 48 to 52 by axis.", "H₂ is taken as no richer than at 1000 K and 1 bar, and all else is at 0 K.", "Only the nearest neighbours are listed, so longer bonds may be left out.", "The remaining notes are on the crystal's structure and ground state.", "A real form can lie above another if it is made at high pressure or temperature. DFT can also misrank two forms, as r²SCAN puts rutile above anatase, and hcp Co above bcc.", "In an intermetallic compound, boride, carbide or silicide of a transition metal, the gap in r²SCAN can be too wide as well as too narrow."], "caution": "Some of these results are doubtful; see the notes after them.", "structure": {"cell": {"a": 4.58, "c": 6.609}, "sites": [["W", "3c", 0.5, 0, 0], ["Si", "6i", 0.1636, 0.3272, 0]], "relaxed_in": "r²SCAN", "starting_structure": "a calculated one from the Materials Project"}, "values": {"host_band_gap_eV": 0.44, "stable_charges": [1, 0], "transition_levels": [{"charges": "+1/0", "above_valence_band_eV": 0.44, "below_conduction_band_eV": 0.0, "kind": "shallow donor"}], "formation_energy_with_fermi_level_at_valence_band_top_eV": {"+1": 2.61, "0": 3.05}, "formation_energy_with_fermi_level_in_mid_gap_eV": 2.83, "growth_for_these_energies": {"favours_the_defect": "most", "chemical_potentials_from_elements_at_0_K_eV": {"H": -0.71}, "in_equilibrium_with": ["H₂ gas at 1000 K and 1 bar"]}}, "ground_state": {"method": "r²SCAN", "program": "our DFT code", "energy_above_hull_meV_per_atom": 72, "magnetic_order": "none"}, "notes_on_the_results": {"notes": ["Aligned by the mean electrostatic potential, HSE06's valence-band top lies 0.16 eV below r²SCAN's, and its conduction-band bottom 0.13 eV above r²SCAN's, whose gap is 0.15 eV with the supercell's settings. These values leave out spin–orbit coupling, which narrows the ground state's gap by 0.02 eV. Unless it is said below, a deep level stays put while those edges move, so its depth changes by that edge's shift.", "The level (+1/0) is shallow: no deeper state of its electron was found by a search that began in PBEsol, and a hydrogen-like model with a calculated band mass of 0.38 free-electron masses binds it by under 0.01 eV.", "At a charge of +1, it has 2 Si at 1.80 Å and 2 W at 1.87 Å.", "With the Fermi level at the valence-band top, the formation energy is 4.34 eV at a charge of −1. By these runs that charge is never stable, and in a larger cell the defect may not keep it.", "The remaining notes are on the crystal's structure and ground state.", "The crystal lies 72 meV per atom above another structure of this formula, a measured one (COD 1532195) in space group I4/mmm."]}, "run_times": {"this_property": ["Our DFT code, r²SCAN single point (9 atoms, 100 k-points): 5 s on 4 vCPUs (AMD EPYC).", "Our DFT code, HSE06 single point with band energies (9 atoms, 144 k-points, bands at 3 k-points): 39 s on 16 vCPUs (AMD EPYC).", "Our DFT code, r²SCAN single point with band energies (9 atoms, 245 k-points, bands at 4 k-points): 7 s on 4 vCPUs (AMD EPYC).", "Our DFT code, r²SCAN DFPT Γ-point phonons, permittivity and Born charges with their ground state (9 atoms, 245 k-points, 700-point k-mesh for the density and further k-points of its own for the field's response): 25 s on 16 vCPUs (AMD EPYC).", "pydefect, finite-size charge corrections, 12 runs: 2 s each on 4 vCPUs, summing to 24 s.", "Its runs, timed or not, include those on the perfect crystal, and any on an element, but not those behind its hull of competing phases."]}}